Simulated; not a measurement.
{"formula": "Na2PtSe2", "space_group": "Cmc2_1", "property": "elastic stiffness", "method": {"name": "r²SCAN, from the stresses under strains of about 1% with the atoms relaxed, at 0 K", "program": "dft", "known_error": "In our tests of r²SCAN on semiconductors and insulators without moments, the bulk modulus was typically 6% from the measured one (167 crystals), and the shear modulus 4%, mostly too high (57)."}, "notes": ["The constants are the independent ones, in Voigt's notation, with x along a and y in the plane of a and b.", "The first three moduli are a polycrystal's, as Hill's means of Reuss's and Voigt's bounds, and they give the sound speeds and the Debye temperature. The hydrostatic bulk modulus is a single crystal's, in the limit of zero pressure. The minimum conductivity is Cahill's estimate of what vibrations alone would carry in the same solid fully disordered, at high temperature, and isn't the crystal's.", "An elastically stable crystal can still have unstable vibrations.", "The values leave out spin–orbit coupling.", "The remaining notes are on the crystal's structure and ground state.", "The gap in r²SCAN is typically 20 to 30% too narrow, by our tests."], "caution": "Some of these results are doubtful; see the notes after them.", "structure": {"cell": {"a": 3.709, "b": 10.748, "c": 11.309}, "sites": [["Na", "4a", 0, 0.0618, 0], ["Na", "4a", 0, 0.3253, 0.2287], ["Pt", "4a", 0, 0.3632, 0.882], ["Se", "4a", 0, 0.0511, 0.2611], ["Se", "4a", 0, 0.2225, 0.503]], "relaxed_in": "r²SCAN", "starting_structure": "a calculated one from the Materials Project"}, "values": {"bulk_modulus_GPa": 37.3, "shear_modulus_GPa": 15.1, "young_modulus_GPa": 39.8, "poisson_ratio": 0.32, "elastically_stable": true, "elastic_constants_GPa": {"C11": 124, "C12": 23.8, "C13": 20.4, "C22": 49.7, "C23": 24.7, "C33": 47.2, "C44": 17.2, "C55": 7.4, "C66": 11.7}, "density_g_per_cm3": 5.88, "hydrostatic_bulk_modulus_GPa": 34.7, "bulk_modulus_bounds_GPa": [34.7, 39.9], "shear_modulus_bounds_GPa": [12.7, 17.4], "universal_anisotropy_index": 2.0, "bulk_over_shear_modulus": 2.48, "young_moduli_along_x_y_z_GPa": [111, 35.3, 34.3], "linear_compressibilities_along_x_y_z_per_TPa": [3.58, 11.7, 13.5], "longitudinal_sound_speed_km_per_s": 3.12, "transverse_sound_speed_km_per_s": 1.6, "mean_sound_speed_km_per_s": 1.79, "debye_temperature_K": 189, "minimum_lattice_thermal_conductivity_W_per_m_K": 0.44}, "ground_state": {"method": "r²SCAN", "program": "dft", "energy_above_hull_meV_per_atom": 0, "magnetic_order": "none"}, "notes_on_the_results": {"notes": ["The crystal is so anisotropic that its polycrystal's shear modulus, and what follows from that, is only a rough guide.", "The remaining notes are on the crystal's structure and ground state.", "An estimate puts this formula's other structure higher. It rests on a stored DFT result in the DFT code's r²SCAN+rVV10, shifted by a fit to the scale of the DFT code's r²SCAN. Only the shift depends on a structure that a learned potential relaxed."]}, "run_times": {"this_property": ["r²SCAN relaxation in a fixed cell for the elastic constants, 6 runs (10 atoms, 80 k-points): from 15 s to 30 s (both of those: 4 steps) on 16 vCPUs (AMD EPYC), summing to 1.9 min.", "r²SCAN relaxation in a fixed cell for the elastic constants (10 atoms, 80 k-points, 3 steps): 36 s on 4 vCPUs (AMD EPYC).", "Together these used 33 vCPU-minutes."]}}